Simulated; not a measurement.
{"formula": "K2NaAlP2", "space_group": "Ibam", "property": "surface energy and band edges", "of": {"face": "(1 0 1)", "termination": "P, with K2NaAl at 0.23 Å beneath it as cut"}, "method": {"name": "r²SCAN+rVV10 on a slab, with HSE06 for the band edges that are marked so", "program": "dft", "known_error": "In our tests on ten faces, ionisation energies were on average 0.4 eV off in HSE06 and 0.8 in r²SCAN, and up to 1.1 and 1.7 too low (MgO), and seven faces' affinities 0.3 and 0.4 eV off on average, and up to 0.9 and 1.2; the surface energy is untested."}, "notes": ["The band edges are the crystal's own, and leave out the face's states in the gap.", "The cut breaks 12.2 K–P (3.27 to 3.73 Å), 3.0 Al–P (2.43 Å) and 3.0 Na–P (2.85 Å) bonds per nm², for the two new faces together.", "The slab is bare and stoichiometric. A learned potential (PET-OMat) chose its cut and starting positions, from which r²SCAN+rVV10 relaxed it, with its middle held. A reconstruction may have been missed.", "The remaining notes are on the crystal's structure and ground state.", "The gap in r²SCAN+rVV10 is typically 20 to 30% too narrow, by our tests."], "structure": {"cell": {"a": 6.558, "b": 14.485, "c": 6.253}, "sites": [["K", "8j", 0.2361, 0.1764, 0], ["Na", "4a", 0, 0, 0.25], ["Al", "4b", 0.5, 0, 0.25], ["P", "8j", 0.1989, 0.4079, 0]], "relaxed_in": "r²SCAN+rVV10", "starting_structure": "a calculated one from the Materials Project", "slab": {"atoms": 60, "thickness_A": 22.6, "surface_cell": {"a": 8.54, "b": 8.54, "gamma": 115.9}}}, "values": {"surface_energy_J_per_m2": 0.6, "ionisation_energy_eV": 3.49, "electron_affinity_eV": 1.36, "ionisation_energy_hse06_eV": 3.71, "electron_affinity_hse06_eV": 1.25, "gap_at_face_eV": 1.57, "filled_surface_states_above_valence_top_eV": 0.12, "empty_surface_states_below_conduction_bottom_eV": 0.45, "tensile_surface_stress_averaged_over_directions_N_per_m": 0.1, "outer_atoms_move_out_from_slab_middle_A": {"P": -0.11}}, "ground_state": {"method": "r²SCAN+rVV10", "program": "dft", "energy_above_hull_meV_per_atom": 0, "magnetic_order": "none"}, "run_times": {"this_property": ["The learned potential PET-OMat, first guess at the structure, which DFT may not use (12 atoms): 9 s on 4 vCPUs (AMD EPYC).", "The learned potential PET-OMat, screening and relaxations of candidate slabs, 3 runs (at most 128 atoms): from 44 s (1 face) to 5.3 min (13 faces) on 16 vCPUs (AMD EPYC), summing to 6.9 min.", "r²SCAN+rVV10 relaxation in a fixed cell, 6 runs (cell with vacuum): from 12 s (24 atoms, 9 k-points, 4 steps) to 29 s (36 atoms, 4 k-points, 5 steps) on 16 vCPUs, summing to 2.1 min.", "r²SCAN+rVV10 single point, 6 runs: from 13 s (12 atoms, 54 k-points) to 71 s (24 atoms, 16 k-points, cell with vacuum) on 4 vCPUs (Intel Xeon), summing to 3.1 min.", "r²SCAN+rVV10 single point, 6 runs (cell with vacuum): from 9 s (36 atoms, 16 k-points) to 31 s (36 atoms, 12 k-points) on 16 vCPUs, summing to 1.8 min.", "r²SCAN+rVV10 single point with band energies, 3 runs (cell with vacuum): from 27 s (36 atoms, 16 k-points, bands at 16 k-points) to 46 s (36 atoms, 12 k-points, bands at 20 k-points) on 16 vCPUs, summing to 1.7 min.", "r²SCAN+rVV10 single point with band energies (12 atoms, 32 k-points, bands at 1 k-point): 11 s on 4 vCPUs (Intel Xeon).", "HSE06 single point with band energies (12 atoms, 32 k-points, bands at 4 k-points): 31 s on 16 vCPUs (Intel Xeon).", "HSE06 single point, 3 runs (4 k-points, cell with vacuum): from 21 s (36 atoms) to 29 s (24 atoms) on 16 vCPUs, summing to 75 s.", "Together these used 4.0 vCPU-hours.", "These runs were for 3 cuts of its faces together."]}}